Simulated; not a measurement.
{"formula": "Zr2Rh4Zn3", "space_group": "C2/m", "property": "relaxed structure and formation energy", "method": {"name": "r²SCAN", "program": "dft", "known_error": "On alloys and other crystals with few anions or none in our tests, it missed measured formation enthalpies by 0.05 eV per atom and volumes by 1.5% on average. Its competing phases and elements may have used any of our builds. Put on one zero, their energies agreed within 0.13 meV per atom in nine of ten, but about one magnetic run in fifty ended in another state."}, "notes": ["A learned potential took the relaxation's first steps, and DFT finished it. No distortion of lower symmetry was looked for, except any that an order of spins or orbitals brings, so the crystal may be unstable against one.", "The hull is built from a list of measured and predicted phases of these elements, in the same method. Most of those were relaxed by a learned potential and then loosely by DFT, which in a few left the potential's cell as it was.", "In our tests the cohesive energies of 22 transition metals missed by 0.4 eV per atom on average, and a compound carries its elements' errors in proportion.", "The states at the Fermi level are averaged over about 0.1 eV.", "A label such as Rh1 counts that element's sites, in the structure's order.", "The formation energy is relative to ω-Zr (lower in r²SCAN than its usual form), fcc Rh and hcp Zn.", "Our list of phases has no other structure of this formula, so none was compared."], "structure": {"cell": {"a": 7.651, "b": 4.347, "c": 8.296, "beta": 91.99}, "sites": [["Zr", "4i", 0.3263, 0, 0.7799], ["Rh", "4i", 0.0112, 0, 0.3331], ["Rh", "4i", 0.3377, 0, 0.1065], ["Zn", "2a", 0, 0, 0], ["Zn", "4i", 0.3427, 0, 0.4329]], "relaxed_in": "r²SCAN", "before_relaxation": {"source": "a calculated one from the Alexandria database", "space_group": "C2/m", "cell": {"a": 7.697, "b": 4.408, "c": 8.379, "beta": 91.31}, "sites": [["Zr", "4i", 0.3287, 0, 0.78], ["Rh", "4i", 0.0073, 0, 0.3327], ["Rh", "4i", 0.336, 0, 0.1059], ["Zn", "2a", 0, 0, 0], ["Zn", "4i", 0.3398, 0, 0.4326]]}}, "values": {"formation_energy_eV_per_atom": -0.692, "energy_above_hull_meV_per_atom": 77, "cohesive_energy_eV_per_atom": 4.87, "band_gap_eV": 0.0, "states_at_fermi_level_per_eV_per_atom": 0.42, "unenhanced_sommerfeld_coefficient_mJ_per_K2_per_mol_of_atoms": 0.99, "density_g_per_cm3": 9.52, "volume_Å3_per_atom": 15.32, "magnetic_order": "none", "dimensions_of_bonding": 3, "is_polar": false, "nearest_neighbours_Å": {"Zn–Zn": 2.62, "Rh–Zn": 2.64, "Zr–Rh": 2.69}, "neighbours": {"Zr": "7 Rh at 2.69 to 2.72 Å and 7 Zn at 2.89 to 3.14 Å", "Rh1": "6 Zn (4 at 2.64 to 2.76 and 2 at 3.10 Å), 3 Zr (2 at 2.69 and 1 at 2.72 Å) and 4 Rh (1 at 2.78, 2 at 3.14 and 1 at 3.18 Å)", "Rh2": "4 Zn (2 at 2.67, 1 at 2.70 and 1 at 2.71 Å), 4 Zr (2 at 2.70 and 2 at 2.71 Å) and 6 Rh at 3.08 to 3.18 Å", "Zn1": "8 Rh (4 at 2.67, 2 at 2.70 and 2 at 2.76 Å) and 6 Zr (4 at 3.11 and 2 at 3.14 Å)", "Zn2": "3 Zn (1 at 2.62 and 2 at 2.84 Å), 6 Rh (4 at 2.64 to 2.71 and 2 at 3.10 Å) and 4 Zr (1 at 2.89, 2 at 3.06 and 1 at 3.14 Å)"}, "lowest_mixture_of_other_formulas": [{"formula": "ZrRh2Zn", "space_group": "Fm-3m", "share_of_atoms": 0.866, "formation_energy_eV_per_atom": -0.848, "structure_is_from": "the Materials Project"}, {"formula": "ZrRh2Zn20", "space_group": "Fd-3m", "share_of_atoms": 0.135, "formation_energy_eV_per_atom": -0.262, "structure_is_by_analogy": true}], "energy_above_that_mixture_meV_per_atom": 77}, "notes_on_the_results": {"notes": ["No lower state came from starting with parallel spins."]}, "run_times": {"relaxation_and_ground_state": ["The learned potential PET-MAD, first guess at the structure, which DFT may not use (9 atoms): 13 s on 4 vCPUs (AMD EPYC).", "r²SCAN single point, 2 runs (9 atoms): 15 s (256 k-points, light settings) and 33 s (72 k-points, spin-polarised) on 4 vCPUs (Intel Xeon).", "r²SCAN single point, 3 runs (9 atoms): from 8 s (256 k-points, spin-polarised, light settings) to 11 s (720 k-points) on 16 vCPUs (AMD EPYC), summing to 28 s.", "r²SCAN relaxation (9 atoms, 300 k-points, 6 steps): 12 s on 16 vCPUs (AMD EPYC).", "r²SCAN single point with band energies (9 atoms, 324 k-points, bands at 458 k-points): 14 s on 16 vCPUs (AMD EPYC).", "Together these used 18 vCPU-minutes."]}}